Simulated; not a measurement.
{"formula": "ZnGeAs2", "space_group": "I-42d", "property": "relaxed structure and ground state", "method": {"name": "SCAN", "program": "VASP 6.6.1", "in_general": "The crystal is relaxed with density functional theory in VASP, a plane-wave PAW code, using SCAN, a meta-GGA functional, with spin. DFT starts from a learned potential's guess (PET-MAD or PET-OMat) where that lies near the starting structure, and from the starting structure too where the guess goes far. A few collinear magnetic orders are tried wherever a moment survives, and the relaxation keeps the starting symmetry unless such an order lowers it. All this is at 0 K, for perfectly ordered crystals, without zero-point energy, spin–orbit coupling, a Hubbard U or long-range dispersion forces. VASP gives the energies, forces and stresses, and our own optimiser moves the atoms and the cell, with the stress corrected for the finite cutoff."}, "structure": {"cell": {"a": 5.658, "c": 11.187}, "sites": [["Zn", "4a", 0, 0, 0], ["Ge", "4b", 0, 0, 0.5], ["As", "8d", 0.2493, 0.25, 0.125]], "relaxed_in": "SCAN", "starting_structure": "a measured one from the Crystallography Open Database", "before_relaxation": {"space_group": "I-42d", "cell": {"a": 5.67, "c": 11.15}, "sites": [["Zn", "4a", 0, 0, 0], ["Ge", "4b", 0, 0, 0.5], ["As", "8d", 0.264, 0.25, 0.125]]}}, "values": {"volume_Å3_per_atom": 22.39, "density_g_per_cm3": 5.34, "formation_energy_eV_per_atom": -0.194, "band_gap_eV": 0.4, "least_direct_gap_eV": 0.4, "magnetic_order": "none"}, "measured": ["Measured at an unlisted temperature: a = 5.670 Å and c = 11.150 Å (Pfister, Acta Crystallographica 11, 221, 1958; COD 2310650). The relaxed volume is 0.1% smaller. In the measured cell, the relaxed fractional coordinates put every atom within 0.09 Å of its measured place."], "notes_on_the_results": {"notes": ["Relaxed ZnGeAs₂: space group I-42d, 8 atoms in the primitive cell, 22.39 Å³ per atom, 5.34 g/cm³", "Neighbours: Zn has 4 As at 2.44 Å [ZnAs₄ tetrahedron]. Ge has 4 As at 2.44 Å [GeAs₄ tetrahedron]. As has 2 Zn at 2.44 Å and 2 Ge at 2.44 Å. The shortest Zn–Zn distance is 3.98 Å, Zn–Ge 3.98 Å and Ge–Ge 3.98 Å.", "Formation energy: −0.194 eV per atom, from hcp Zn (space group P6_3/mmc), Ge (space group Fd-3m) and grey As (space group R-3m).", "Magnetism: no moments survive from a start with parallel spins.", "Band gap (SCAN): 0.40 eV, direct, at Γ."]}, "run_times": {"this_calculation": ["VASP, SCAN single point, 3 runs (8 atoms): from 2.9 min (128 k-points) to 5.1 min (147 k-points) on 4 vCPUs (AMD EPYC), summing to 12 min.", "The learned potential PET-OMat, finite-difference Hessian to precondition DFT's relaxation (8 atoms): 9 s on 4 vCPUs (AMD EPYC).", "VASP, SCAN relaxation (8 atoms, 75 k-points, 3 steps): 6.1 min on 16 vCPUs (AMD EPYC).", "VASP, SCAN single point with band energies (8 atoms, 147 k-points, bands at 86 k-points): 5.3 min on 16 vCPUs (Intel Xeon).", "Together these used 3.9 vCPU-hours."]}}